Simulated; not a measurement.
{"material": "amorphous Ge₃₂As₂₄Te₄₄", "family": "selector and phase-change alloys", "design": {"base": "Te", "second": "As", "second_percent": 24, "third": "Ge", "third_percent": 32, "fourth": null, "fourth_percent": 0}, "nominal_atomic_percent": {"As": 24.0, "Ge": 32.0, "Te": 44.0}, "method": "One cell of this glass, which learned potentials quenched from the melt and DFT then relaxed. One cell's values scatter about the glass's. The melts were cooled under a load, which was chosen to bring six trial glasses near their measured densities. So fast a quench leaves more disorder than a real glass has, and the composition may really crystallise or unmix. The cells were relaxed in r²SCAN+rVV10 at one k-point, without spin, first by VASP and then more tightly by our DFT code, which moved this cell's atoms by up to 0.04 Å. The density, the neighbours, the spectrum and HSE06's levels are our DFT code's, of the cells as it left them. The moduli, the formation energy and any dielectric constant are VASP's, of the cells as VASP had left them. A cell counts as relaxed if no force is over 0.15 eV/Å. A learned potential proposes how the ions follow a strain or a field, and directions in which it slides are pinned. That can leave one cell's modulus a fifth too high. The moduli are Voigt's averages, an upper bound. Neighbours are counted within 0.4 Å of the sum of their covalent radii but not across four-membered rings, and their means are over the atoms. The mean bond length averages each kind of bond's median. The formation energy is from the elements' crystals and molecules, whose runs had their own cutoff and k-meshes, with no correction. The electrons' responses are plain r²SCAN's. The spectrum is our DFT code's, of independent electrons on a 2×2×2 mesh, with the empty bands raised by HSE06's shift. Tauc's line is fitted where α is 100,000 to 400,000 per cm. The index is at 1550 nm, from that spectrum alone. The index leaves out the defects' absorption, below the Tauc gap or under 0.25 eV in r²SCAN. A nearly gapless cell's index can be a fifth from the others'. In plain r²SCAN this cell's gap is 0.29 eV at Γ, but 0.05 eV on the spectrum's mesh, so a gap at Γ overstates its band gap.", "check_against_measurements": {"summary": "Against measurements on chalcogenide films and glasses, this method's mean error, and its root-mean-square error in a change, were: density 3% low and 4% (32 cases, and 1 with no value); Young's modulus 14% low and 20% (32 cases); index 7% high and 11% (18 cases); dielectric constant κ 4% high and 24% (8 cases, and 2 with no value); Tauc gap 22% low and 29% (27 cases). Over amorphous materials of all sorts, they were 1% high and 2% for 50 bond lengths, and 1% high and 13% for 53 coordination numbers. Between like materials the Tauc gap did no better than predicting no change. There were too few cases to judge dielectric constant κ. No formation energy or thermal conductivity was compared. The check didn't have our DFT code's relaxation, spectra and levels, so the errors with those are untested.", "properties": {"density": {"bar": "met", "least_change_taken_as_resolved": "10%"}, "Young's modulus": {"bar": "missed, with an error in a change of 20%, against a bar of 13% and 44% for predicting no change", "least_change_taken_as_resolved": "22%"}, "refractive index": {"bar": "missed, with an error in a change of 11%, against a bar of 3.5% and 22% for predicting no change", "least_change_taken_as_resolved": "13%"}, "mean bond length": {"bar": "missed, with an error in a change of 2.7% among films, against a bar of 2% and 22% for predicting no change", "least_change_taken_as_resolved": "4%"}, "mean coordination number": {"bar": "missed, with an error in a change of 13% (15% among films), against a bar of 10% and 69% for predicting no change", "least_change_taken_as_resolved": "17%"}}, "failed": {"Tauc gap, between like materials": "an error in a change of 29%, against a bar of 9% and 24% for predicting no change"}}, "atoms_in_the_cell": {"As": 24, "Ge": 32, "Te": 44}, "density_g_per_cm3": 5.412, "youngs_modulus_gpa": null, "mean_coordination": 2.92, "mean_bond_length_angstrom": 2.609, "formation_energy_ev_per_atom": 0.076, "refractive_index": 4.412, "tauc_gap_ev": 0.515, "bulk_modulus_gpa": null, "shear_modulus_gpa": null, "hse06_gap_between_levels_at_gamma_ev": 0.431, "failures": ["It gave no response to a field. As VASP had left it, its gap in r²SCAN is under 0.25 eV, which is too narrow for a finite field."], "structure_from_the_learned_potential": {"cubic_cell_side_angstrom": 14.395, "positions_angstrom": {"As": [[0.594, 5.777, 1.263], [7.709, 8.714, 6.729], [2.547, 8.566, 13.366], [10.313, 0.766, 13.336], [2.873, 14.115, 8.294], [7.501, 1.771, 5.449], [7.634, 1.972, 0.317], [9.363, 3.376, 5.531], [6.284, 7.33, 5.237], [9.429, 12.835, 13.293], [8.203, 8.704, 2.959], [4.693, 5.201, 8.278], [9.484, 6.745, 3.856], [12.609, 0.838, 12.39], [13.788, 10.124, 0.894], [8.002, 10.294, 4.834], [9.784, 10.359, 1.822], [11.791, 7.771, 7.267], [3.996, 8.029, 5.812], [7.779, 13.46, 11.55], [8.641, 4.916, 7.326], [4.555, 6.795, 1.834], [6.19, 11.793, 12.408], [13.5, 6.486, 13.815]], "Ge": [[6.845, 1.147, 12.509], [11.83, 12.045, 7.647], [8.44, 12.358, 1.186], [12.347, 5.32, 6.635], [6.327, 5.172, 6.435], [11.749, 7.423, 3.373], [3.479, 1.305, 10.163], [5.015, 8.509, 10.502], [5.188, 2.98, 9.31], [1.405, 9.7, 9.687], [0.47, 2.063, 2.728], [10.851, 1.833, 6.761], [9.53, 7.072, 6.362], [12.087, 7.225, 9.755], [2.716, 6.368, 0.085], [2.41, 11.73, 6.542], [5.1, 13.802, 7.298], [11.12, 1.036, 1.263], [0.01, 2.252, 7.827], [7.921, 9.975, 12.919], [0.097, 8.678, 13.386], [9.329, 3.836, 14.317], [2.681, 9.66, 1.158], [11.289, 13.362, 4.314], [3.104, 6.847, 3.852], [10.291, 11.05, 4.152], [11.824, 0.253, 10.124], [5.968, 5.218, 12.843], [2.82, 13.09, 3.221], [5.202, 10.988, 10.298], [2.21, 2.395, 13.496], [6.643, 5.274, 2.261]], "Te": [[8.188, 6.159, 0.041], [6.877, 1.302, 8.063], [10.785, 3.499, 2.055], [9.25, 14.35, 2.808], [9.873, 13.753, 6.59], [5.667, 8.384, 13.012], [14.335, 3.348, 0.378], [10.617, 12.332, 10.072], [7.194, 3.335, 11.078], [1.093, 1.965, 10.976], [8.825, 9.354, 10.452], [2.985, 4.785, 12.425], [0.421, 5.178, 7.738], [6.295, 11.631, 8.049], [2.291, 4.528, 4.461], [1.209, 8.445, 2.99], [11.926, 11.408, 13.97], [2.706, 11.686, 10.775], [2.536, 1.902, 6.863], [13.46, 9.475, 10.989], [5.216, 9.547, 1.824], [10.947, 3.957, 12.326], [10.068, 6.909, 11.379], [13.431, 5.681, 4.195], [0.788, 12.958, 4.889], [13.723, 13.796, 8.567], [5.899, 12.596, 1.391], [11.609, 7.775, 0.757], [13.077, 2.0, 5.482], [6.571, 6.661, 9.498], [12.394, 9.612, 4.591], [13.406, 14.356, 1.742], [10.747, 2.481, 9.266], [4.206, 10.475, 4.874], [13.772, 12.872, 12.494], [5.182, 13.73, 4.72], [0.579, 9.951, 7.269], [5.483, 3.33, 4.76], [13.765, 5.306, 10.321], [5.492, 3.436, 0.599], [4.314, 0.484, 12.543], [2.831, 1.048, 1.982], [1.515, 11.925, 0.764], [2.671, 7.479, 10.024]]}}, "structure_relaxed_by_dft": {"cubic_cell_side_angstrom": 14.402, "positions_angstrom": {"As": [[0.551, 5.756, 1.135], [7.669, 8.712, 6.78], [2.474, 8.765, 13.388], [10.399, 0.721, 13.364], [2.879, 14.146, 8.362], [7.508, 1.762, 5.452], [7.777, 1.924, 0.142], [9.359, 3.364, 5.564], [6.321, 7.317, 5.235], [9.383, 12.843, 13.258], [8.126, 8.759, 3.001], [4.665, 5.274, 8.212], [9.458, 6.794, 3.911], [12.677, 0.753, 12.392], [13.535, 9.856, 0.817], [7.999, 10.317, 4.896], [9.733, 10.373, 1.86], [11.804, 7.738, 7.321], [4.023, 7.929, 5.822], [7.908, 13.499, 11.351], [8.676, 4.897, 7.358], [4.478, 6.69, 1.814], [6.267, 11.883, 12.247], [13.421, 6.406, 13.74]], "Ge": [[6.912, 1.154, 12.345], [11.715, 11.957, 7.677], [8.385, 12.347, 1.156], [12.357, 5.27, 6.636], [6.381, 5.185, 6.443], [11.691, 7.553, 3.475], [3.512, 1.293, 10.225], [4.916, 8.56, 10.538], [5.099, 3.017, 9.199], [1.331, 9.705, 9.666], [0.249, 2.207, 2.764], [10.81, 1.771, 6.824], [9.534, 7.102, 6.435], [12.066, 7.127, 9.719], [2.664, 6.501, 0.009], [2.497, 11.568, 6.54], [5.032, 13.793, 7.234], [11.169, 0.967, 1.296], [0.029, 2.327, 7.816], [7.978, 10.069, 12.81], [0.019, 8.619, 13.252], [9.412, 3.854, 14.286], [2.601, 9.736, 1.286], [11.232, 13.433, 4.343], [3.044, 6.785, 3.86], [10.257, 11.119, 4.156], [11.86, 0.07, 10.146], [5.926, 5.195, 12.939], [2.806, 13.556, 3.48], [5.157, 11.017, 10.223], [2.361, 2.455, 13.512], [6.674, 5.297, 2.282]], "Te": [[8.325, 6.19, 0.196], [6.805, 1.274, 8.042], [10.863, 3.446, 2.05], [9.203, 14.352, 2.78], [9.782, 13.723, 6.605], [5.762, 8.466, 13.052], [14.354, 3.325, 0.234], [10.694, 12.107, 10.173], [7.02, 3.437, 11.026], [1.153, 1.997, 11.066], [8.764, 9.274, 10.363], [3.098, 4.851, 12.396], [0.546, 5.164, 7.539], [6.304, 11.629, 7.969], [2.162, 4.534, 4.635], [1.138, 8.453, 3.084], [11.901, 11.454, 13.897], [2.656, 11.693, 10.77], [2.583, 1.929, 6.928], [13.373, 9.505, 10.917], [5.19, 9.408, 1.791], [11.058, 3.981, 12.315], [10.043, 6.76, 11.329], [13.398, 5.788, 4.163], [0.847, 12.967, 5.046], [13.688, 13.67, 8.487], [5.815, 12.468, 1.359], [11.681, 7.964, 0.768], [13.029, 2.016, 5.467], [6.481, 6.767, 9.485], [12.465, 9.806, 4.448], [13.445, 14.333, 1.851], [10.669, 2.299, 9.353], [4.307, 10.295, 4.789], [13.954, 12.86, 12.681], [5.274, 13.595, 4.578], [0.549, 9.896, 7.205], [5.542, 3.333, 4.779], [13.796, 5.254, 10.213], [5.631, 3.337, 0.653], [4.408, 0.399, 12.579], [2.78, 1.393, 2.229], [2.285, 12.307, 1.179], [2.567, 7.474, 10.206]]}}, "structure_as_vasp_had_left_it": {"cubic_cell_side_angstrom": 14.415, "positions_angstrom": {"As": [[0.548, 5.767, 1.139], [7.671, 8.72, 6.786], [2.48, 8.777, 13.402], [10.411, 0.725, 13.375], [2.881, 14.148, 8.37], [7.514, 1.765, 5.445], [7.792, 1.922, 0.133], [9.367, 3.37, 5.561], [6.321, 7.324, 5.238], [9.394, 12.855, 13.263], [8.129, 8.763, 3.0], [4.66, 5.28, 8.216], [9.459, 6.793, 3.912], [12.689, 0.758, 12.396], [13.543, 9.858, 0.82], [8.001, 10.324, 4.897], [9.743, 10.378, 1.858], [11.814, 7.745, 7.322], [4.022, 7.938, 5.84], [7.92, 13.51, 11.348], [8.682, 4.899, 7.365], [4.48, 6.691, 1.828], [6.275, 11.896, 12.251], [13.434, 6.407, 13.745]], "Ge": [[6.92, 1.155, 12.346], [11.718, 11.957, 7.681], [8.393, 12.354, 1.152], [12.365, 5.27, 6.643], [6.384, 5.191, 6.449], [11.693, 7.555, 3.471], [3.515, 1.289, 10.235], [4.92, 8.567, 10.544], [5.098, 3.019, 9.204], [1.333, 9.711, 9.674], [0.235, 2.22, 2.778], [10.815, 1.773, 6.826], [9.539, 7.107, 6.439], [12.076, 7.135, 9.724], [2.667, 6.511, 0.015], [2.501, 11.582, 6.555], [5.038, 13.806, 7.237], [11.181, 0.967, 1.298], [0.029, 2.324, 7.836], [7.991, 10.077, 12.818], [0.02, 8.627, 13.263], [9.424, 3.858, 14.295], [2.609, 9.751, 1.292], [11.247, 13.446, 4.347], [3.039, 6.797, 3.874], [10.263, 11.129, 4.159], [11.87, 0.065, 10.15], [5.942, 5.209, 12.957], [2.808, 13.58, 3.49], [5.165, 11.026, 10.224], [2.374, 2.46, 13.533], [6.681, 5.292, 2.298]], "Te": [[8.334, 6.195, 0.199], [6.811, 1.279, 8.044], [10.874, 3.45, 2.052], [9.209, 14.364, 2.781], [9.783, 13.733, 6.61], [5.766, 8.475, 13.063], [14.367, 3.331, 0.236], [10.699, 12.111, 10.185], [7.027, 3.445, 11.029], [1.156, 2.003, 11.08], [8.772, 9.276, 10.362], [3.104, 4.862, 12.411], [0.551, 5.167, 7.541], [6.323, 11.643, 7.972], [2.157, 4.545, 4.666], [1.133, 8.47, 3.091], [11.91, 11.464, 13.907], [2.66, 11.705, 10.778], [2.585, 1.925, 6.935], [13.384, 9.521, 10.926], [5.201, 9.409, 1.797], [11.08, 3.989, 12.326], [10.05, 6.762, 11.337], [13.411, 5.796, 4.166], [0.845, 12.977, 5.051], [13.698, 13.672, 8.489], [5.819, 12.475, 1.35], [11.682, 7.969, 0.758], [13.042, 2.014, 5.475], [6.487, 6.77, 9.49], [12.471, 9.808, 4.456], [13.459, 14.346, 1.858], [10.677, 2.3, 9.36], [4.312, 10.307, 4.802], [13.969, 12.878, 12.699], [5.284, 13.601, 4.576], [0.553, 9.898, 7.207], [5.545, 3.341, 4.774], [13.811, 5.265, 10.225], [5.64, 3.332, 0.656], [4.414, 0.397, 12.595], [2.781, 1.419, 2.259], [2.308, 12.33, 1.182], [2.567, 7.475, 10.223]]}}, "notes_on_the_results": {"why_null": "Values of youngs_modulus_gpa, bulk_modulus_gpa and shear_modulus_gpa that aren't known to be sound are left out."}, "run_times": ["melt and quench on a learned NEP in LAMMPS, and an anneal on PET-MAD-S 1.6, 6 runs (100 atoms): 793 to 1,106 s each on 4 vCPUs (AMD EPYC, Intel Xeon).", "r²SCAN+rVV10 relaxation in our DFT code, 6 runs (100 atoms): 136 to 225 s each on 8 vCPUs (Intel Xeon).", "r²SCAN optical spectrum and HSE06 levels in our DFT code, 6 runs (100 atoms): 122 to 176 s each on 16 vCPUs (AMD EPYC, Intel Xeon)."]}